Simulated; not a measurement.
{"material": "amorphous Si₃₆Ge₁₄S₅₀", "nominal_atomic_percent": {"Ge": 14.0, "S": 50.0, "Si": 36.0}, "how_its_cells_were_made": "A learned potential (a NEP) cooled 6 melts of about 100 atoms (starting temperature 1200 K) at 0.7 K/ps, under 0.3 GPa, and another, PET-MAD, annealed them. VASP, in r²SCAN+rVV10 without spin, then relaxed each glass's atoms and volume at 0 K. The melts were cooled under a load, which was chosen to bring six trial glasses near their measured densities. So fast a quench leaves more disorder than a real glass has, and the composition may really crystallise or unmix.", "cell": "Number 5 of 6. One cell's values scatter about the glass's.", "atoms_in_the_cell": {"Ge": 14, "S": 50, "Si": 36}, "structure": {"method": "A learned potential's quench, last relaxed in r²SCAN+rVV10 by our DFT code.", "cubic_cell_side_angstrom": 13.44, "positions_angstrom": {"Ge": [[6.3, 8.94, 1.86], [1.7, 9.23, 9.08], [10.85, 10.11, 9.71], [4.75, 3.06, 3.26], [12.5, 11.57, 1.7], [5.12, 0.87, 0.01], [5.48, 6.76, 4.42], [12.78, 8.48, 9.78], [4.85, 10.5, 3.13], [12.55, 12.92, 4.97], [4.08, 4.77, 4.83], [6.56, 6.52, 2.14], [4.11, 0.88, 4.24], [3.7, 4.61, 13.3]], "S": [[12.0, 6.44, 9.65], [12.96, 0.13, 0.66], [11.12, 2.43, 12.37], [11.75, 5.45, 4.8], [9.46, 3.93, 9.6], [1.08, 2.45, 5.13], [3.3, 12.29, 9.87], [2.18, 6.22, 10.01], [1.53, 5.83, 3.63], [7.24, 2.33, 7.41], [11.27, 12.78, 6.81], [3.82, 2.33, 9.53], [9.16, 12.14, 0.34], [7.65, 3.28, 4.15], [8.57, 8.26, 4.55], [6.5, 0.08, 1.76], [1.77, 7.88, 7.12], [0.4, 3.95, 11.35], [6.04, 9.4, 6.72], [1.5, 2.85, 1.36], [9.78, 1.28, 1.97], [7.72, 6.75, 11.32], [13.44, 4.37, 7.7], [2.93, 11.31, 6.21], [4.18, 7.74, 12.61], [9.22, 11.65, 4.19], [5.22, 7.65, 9.49], [5.28, 4.57, 11.69], [11.29, 9.36, 6.2], [1.56, 0.83, 11.74], [7.94, 1.85, 12.15], [9.94, 9.13, 12.89], [7.37, 12.53, 7.19], [9.81, 0.71, 9.4], [3.94, 12.21, 13.35], [8.77, 4.24, 1.05], [0.7, 0.94, 8.4], [0.38, 6.92, 12.93], [4.19, 0.87, 6.52], [7.69, 11.28, 10.77], [10.27, 2.4, 6.32], [8.09, 6.67, 7.64], [12.27, 4.45, 1.75], [4.55, 4.5, 7.03], [12.42, 7.92, 2.31], [0.39, 11.03, 8.14], [1.28, 10.58, 12.16], [6.43, 9.86, 13.27], [11.52, 11.69, 11.22], [0.75, 9.88, 4.28]], "Si": [[10.93, 11.05, 13.21], [4.33, 6.61, 1.04], [7.83, 10.48, 7.29], [11.81, 10.89, 7.65], [12.89, 6.0, 3.08], [5.57, 6.64, 11.36], [1.34, 11.84, 4.85], [9.62, 2.22, 10.89], [2.61, 7.35, 2.51], [5.82, 12.77, 3.65], [11.43, 3.7, 3.59], [3.54, 2.69, 7.43], [3.88, 8.53, 4.15], [9.22, 2.37, 8.19], [0.84, 8.14, 1.22], [3.04, 11.44, 1.77], [0.61, 1.09, 2.21], [1.07, 10.44, 0.88], [12.75, 1.75, 4.09], [9.34, 9.99, 5.58], [3.62, 2.55, 1.15], [7.36, 7.71, 9.43], [9.3, 3.19, 2.82], [7.07, 7.66, 6.0], [7.74, 12.96, 5.1], [8.45, 9.81, 9.45], [2.41, 12.33, 11.8], [1.77, 5.5, 12.03], [2.37, 0.79, 9.76], [1.23, 2.67, 7.26], [2.27, 13.17, 3.17], [2.32, 9.3, 5.68], [8.32, 10.53, 12.71], [0.34, 5.19, 9.63], [9.39, 2.39, 0.17], [8.29, 1.84, 5.61]]}}, "density": {"method": "The volume that VASP's r²SCAN+rVV10 gave after the learned potential's quench.", "known_error": "It was about 4% under the measured density in 32 chalcogenide glasses and films.", "g_per_cm3": 2.48}, "thermal_conductivity": {"method": "Calculated by the harmonic theory of Allen and Feldman, in r²SCAN+rVV10 without spin, by our plane-wave PAW DFT code. That relaxed the cell's atoms again at its volume, to 0.003 eV/Å, and found its force constants by perturbation theory, at 300 eV and Γ. They were interpolated to 4×4×4 wavevectors, with the long-ranged forces of the Born charges. A mode's diffusivity sums its couplings to the others by the heat flux, and we gave that sum's delta function a Gaussian's standard deviation of 0.75 meV, which is four spacings of the lower half of the modes. The modes have Bose–Einstein statistics, and the structure is frozen at every temperature. Anharmonicity, the long free paths of sound waves, any electrons' heat and a film's interfaces are left out.", "known_error": "It usually reads low, and it failed its check on changes. For about 35 chalcogenide glasses and films at room temperature, it gave a median of about 0.75 of the measured value, and 0.6 to 1.15 for eight in ten. Most bulk selenides read about 0.7, as did Ge₂Sb₂Te₅, the best-measured film, while one laboratory's films and two Te-rich glasses mostly read high. It followed the changes among bulk Ge–Ga–Se glasses, but among like tellurides it did worse than assuming none. Other temperatures are unchecked, and many such glasses soften or crystallise below 600 K.", "at_300_k_w_per_m_k": 0.319, "along_x_y_and_z_at_300_k_w_per_m_k": [0.242, 0.28, 0.436], "by_temperature_w_per_m_k": {"100 K": 0.234, "150 K": 0.274, "200 K": 0.297, "250 K": 0.31, "300 K": 0.319, "400 K": 0.33, "500 K": 0.335, "600 K": 0.338}}, "dielectric_response": {"method": "Perturbation theory in r²SCAN+rVV10 by our DFT code, on one shifted k-point, with the ions' part from the harmonic modes at Γ. One soft mode can dominate that part in a cell.", "known_error": "These weren't checked against measurements, and defect levels in a quenched cell's gap can inflate them. In 99 chalcogenide cells the electronic constant was a median 6% above that of a method in VASP, and the static one 9%.", "electronic_dielectric_constant": 6.92, "static_dielectric_constant": 9.95, "mean_born_charges_e": {"Ge": 0.9, "S": -1.53, "Si": 1.77}}, "run_times": ["r²SCAN+rVV10 relaxation, perturbation theory with a field and Allen–Feldman sums in our DFT code (100 atoms): 447 s on 16 vCPUs (AMD EPYC)."]}